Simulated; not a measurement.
{"formula": "Mg2ZnS3", "space_group": "Cc", "property": "point defect", "of": {"defect": "Zn vacancy"}, "method": {"name": "HSE06 supercell at one k-point, with the atoms held where r²SCAN left them after a search in PBEsol, and corrected for its size", "program": "VASP 6.6.1, with our DFT code for the band gap and the permittivities, and pydefect 0.10.1 for the correction", "known_error": "This sort of defect wasn't checked systematically, but donors' levels deeper than 0.1 eV were 0.3 eV from measured ones on average, and anion vacancies' 0.5 eV; it binds localised holes less deeply than our study in r²SCAN, by up to 2 eV in the widest gaps."}, "notes": ["VASP then ran HSE06 on six of the defect's structures and on the perfect cell, with the atoms held. Those are the states that were stable in r²SCAN or might become so, and the hybrid hasn't tested any other charge. The valence-band top is the perfect cell's highest level, moved by r²SCAN's step from its k-point to the true top, and the gap of 4.1 eV is HSE06's by our DFT code.", "The remaining notes are on the crystal's structure and ground state.", "The gap in r²SCAN is typically 20 to 30% too narrow, by our tests."], "caution": "Some of these results are doubtful; see the notes after them.", "structure": {"cell": {"a": 6.821, "b": 11.833, "c": 6.811, "beta": 109.32}, "sites": [["Mg", "4a", 0, 0.0836, 0], ["Mg", "4a", 0.001, 0.2529, 0.5003], ["Zn", "4a", 0.0017, 0.4187, 0.0016], ["S", "4a", 0.3662, 0.4156, 0.1202], ["S", "4a", 0.3795, 0.2439, 0.6211], ["S", "4a", 0.3816, 0.0777, 0.1346]], "relaxed_in": "r²SCAN", "starting_structure": "a calculated one from the Alexandria database"}, "values": {"stable_charges": null, "transition_levels": null}, "ground_state": {"method": "r²SCAN", "program": "our DFT code", "energy_above_hull_meV_per_atom": 31, "magnetic_order": "none"}, "notes_on_the_results": {"notes": ["Charges from +4 to −2 were calculated, in a supercell of 48 atoms whose images lie 10.4 Å apart. There, at one mean-value k-point, away from Γ, VASP relaxed 52 defect structures with PBEsol, and then, with r²SCAN, the best at each charge that the defect held. A relaxation stops, often at its first step in the second functional, once it is predicted to gain under 4 meV more in the first or 8 meV in the second, and that gain is counted. One that runs out of steps may have up to 50 meV left. The size correction (after Kumagai and Oba) uses a static permittivity of 7.0.", "Its levels in HSE06 aren't settled, since not every run finished soundly.", "Counting from the valence-band top, the study from r²SCAN's energies, in the same gap, has (+2/−1) unsettled at 0.97 eV; (−1/−2) at 2.15 eV. That study's energy at a charge of −1 isn't plain r²SCAN's, whose self-interaction tends to spread a carrier. The trapped hole's energy is taken from its orbital, as calculated in the same structure without that carrier.", "These further numbers aren't settled. By HSE06's own states, at +3, +2, 0, −1 and −2, (+2/0) lies 1.10 eV above the valence-band top, the metastable (−1/−2) lies 1.57 eV above the valence-band top and (0/−2) lies 1.57 eV above the valence-band top."]}, "run_times": {"this_property": ["Our DFT code, r²SCAN single point (12 atoms, 36 k-points): 10 s on 4 vCPUs (Intel Xeon Platinum 8488C).", "Our DFT code, HSE06 single point with band energies (12 atoms, 3×3×3 k-mesh, bands at 2 k-points): 57 s on 16 vCPUs (AMD EPYC).", "Our DFT code, r²SCAN single point with band energies (12 atoms, 80 k-points, bands at 4 k-points): 16 s on 4 vCPUs (Intel Xeon 6975P-C).", "Our DFT code, r²SCAN DFPT Γ-point phonons, permittivity and Born charges with their ground state (12 atoms, 36 k-points, further k-points of its own for the field's response): 44 s on 16 vCPUs (AMD EPYC).", "pydefect, finite-size charge corrections, 58 runs: 2 to 6 s each on 4 vCPUs, summing to 2.9 min.", "Its runs, timed or not, include those on the perfect crystal, and the semilocal search for the defect's structures."]}}